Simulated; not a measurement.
{"property": "how strain changes a hop's barrier", "host": "β-Si3N4", "formula": "Si3N4", "defect": "an interstitial Zr", "symbol": "Zr_i", "method": "Plane-wave PAW DFT, in a supercell of 168 sites with one k-point away from Γ, Gaussian smearing of 0.01 eV and no symmetry, at 0 K and without vibrations, dispersion or spin–orbit coupling. The starts are the lowest form and the highest saddle of the lowest path for long-range travel that a search with elastic bands had found in r²SCAN, without strain and with an older build. r²SCAN relaxed the atoms to 0.005 eV/Å without strain, and to 0.01 at each strain of the series. The saddle, to twice those forces, came from a minimum-mode search that tested its curvature and order once but not its ends, and was mostly followed by relaxations across that mode and our own Newton steps along it. HSE06 and PBEsol each moved the atoms again, without strain. Each method has its own lattice and elastic constants, and its cutoff's middle is 570 eV in r²SCAN, 510 eV in HSE06 and 510 eV in PBEsol. Each relaxed cell was searched for lower electronic states, with an open shell's net spin held. A strained one starts from the unstrained structure and magnetic order, so another form may come lower under strain. Dipoles come from the stress less the perfect supercell's, averaged over the defect's own symmetry. Charged formation energies have Kumagai and Oba's correction, with r²SCAN's static permittivity and its slope in the strain. Their dipoles take the band edge's own slope, in place of the program's estimated offset. A barrier is a plain difference of energies.", "known_error": "This kind missed its check against measurements. The main methods missed five measured migration volumes, all small, by 93% of their mean size on average. Only one was in a host with a gap, germanium, where r²SCAN has the right sign but over twice the size. No saddle's anisotropy was checked. A migration volume can depend on the supercell's size, mostly in oxides and Ge. In r²SCAN a larger supercell changed 13 of 77 migration volumes by over 10% and 0.5 Å³, with a median of 19% among those. Ten of them were among the 32 in oxides, and two among the five in Ge.", "definitions": "Strain and stress are positive in tension. The conventional cell's a lies along x and its b in the plane of x and y, and tensors are listed as xx, yy, zz, yz, xz and xy. The elastic dipole is minus the formation energy's slope in the strain, with the atoms' chemical potentials fixed. The relaxation volume is that energy's slope in the pressure, where 1 Å³ is 6.24 meV/GPa. It's the crystal's change of volume at a fixed number of sites. An atom's listed neighbours are only its nearest, and may leave out bonds that are over about a tenth longer. A charged defect's values depend on where its electrons go, and have the Fermi level tied to the valence band's top unless they name the conduction band. Where a strain splits either edge, dipoles and slopes take its mean. The barrier is the saddle's energy over the lowest form's, which needn't lie beside it, and leaves out the defect's formation. The migration dipole is the saddle's less the mean over the lowest form's orientations, and a positive migration volume means that pressure raises the barrier. Under biaxial strain the crystal is a film on the named plane with a free face, and under uniaxial stress a bar along the named direction with free sides, both by linear elasticity. Slopes are for the printed orientation under each equivalent plane or direction. The series takes at each sign the one that lowers the energy most, as if the defect could turn, and does so for the form and the saddle separately, so it gives the easiest copy of this hop, which needn't be enough for long-range travel. The barrier's slopes hold only while a strain splits the lowest form's orientations by less than kT.", "notes": ["This charge needn't be the stable one at a given Fermi level.", "Without strain, one such path runs only along one line, or any equivalent one, and the search found none as low that spreads further.", "All the methods share a supercell and k-point that needn't have the host's symmetry. Where an unpaired electron has nearly equal orbitals to choose from, that can pick one or turn the dipole."], "host_crystal": {"space_group": "P6_3/m", "a_b_c_Å": {"r²SCAN": [7.605, 7.605, 2.906], "HSE06": [7.598, 7.598, 2.903], "PBEsol": [7.624, 7.624, 2.91]}, "volume_per_atom_Å3": {"r²SCAN": 10.4, "HSE06": 10.36, "PBEsol": 10.46}, "bulk_modulus_GPa": {"r²SCAN": 254, "HSE06": 257, "PBEsol": 241}, "elastic_constants_in_r²SCAN_GPa": {"C11": 436, "C12": 197, "C13": 113, "C33": 569, "C44": 109, "C66": 120}, "band_gap_eV": {"r²SCAN": 4.99, "HSE06": 5.78, "PBEsol": 4.18}, "gap_under_pressure_meV_per_GPa": {"r²SCAN": 14.4, "HSE06": 13.8, "PBEsol": 13.3}}, "lowest_form": {"charge": 2, "net_spin_μB": 2, "structure_in_r²SCAN": {"point_group_within_0.04_Å": "-3", "in_words": "One Zr lies between the sites, with 6 N at 2.44 Å and 6 Si at 2.85 Å. The largest moments, in μB, are 1.31 on Zr.", "nearest_atoms_Å": ["Zr 0.00 0.00 0.00", "N -1.33 -1.91 0.72", "N 0.99 -2.11 -0.72", "N -2.32 0.20 -0.72", "N 2.32 -0.20 0.72", "N 1.33 1.91 -0.72", "N -0.99 2.11 0.72", "Si -2.26 -1.58 -0.75", "Si -2.49 1.17 0.75", "Si 2.49 -1.17 -0.75", "Si -0.24 2.74 -0.75", "Si 2.26 1.58 0.75", "Si 0.24 -2.74 0.75"]}, "Bader_charges_and_volumes_in_r²SCAN": "Zr +1.60 e and 14.9 Å³; the perfect host's N -2.41 e and 15.9 Å³; the perfect host's Si +3.22 e and 3.1 Å³", "elastic_dipole_eV": {"r²SCAN": [10.4, 10.4, 4.4, 0.0, 0.0, 0.0], "HSE06": [10.1, 10.1, 3.9, 0.0, 0.0, 0.0], "PBEsol": [8.3, 8.3, 4.7, 0.0, 0.0, 0.0]}, "relaxation_volume_Å3": {"r²SCAN": 5.4, "HSE06": 5.1, "PBEsol": 4.8}, "relaxation_volume_with_the_Fermi_level_at_the_conduction_band_Å3": {"r²SCAN": 10.0, "HSE06": 9.5, "PBEsol": 9.1}}, "saddle": {"charge": 2, "net_spin_μB": 2, "structure_in_r²SCAN": {"point_group_within_0.04_Å": "m", "in_words": "One Zr lies between the sites, with 1 N at 2.25 Å, 2 N at 2.43 to 2.45 Å, 4 N at 2.60 to 2.64 Å, 2 Si at 2.70 to 2.74 Å and 5 Si at 2.92 to 3.14 Å. The largest moments, in μB, are 1.35 on Zr.", "nearest_atoms_Å": ["Zr 0.00 0.00 0.00", "N -1.23 -1.88 0.00", "N -0.84 2.28 0.00", "N 2.45 0.01 0.00", "N -2.15 0.36 1.41", "N -2.15 0.36 -1.41", "N 1.11 -1.93 -1.41", "N 1.11 -1.93 1.41", "Si 0.40 -2.67 0.00", "Si -2.38 1.36 0.00", "Si -2.09 -1.41 -1.48", "Si -2.09 -1.41 1.48", "Si 2.43 1.79 0.00", "Si 2.60 -0.97 1.47", "Si 2.60 -0.97 -1.47"]}, "Bader_charges_and_volumes_in_r²SCAN": "Zr +1.51 e and 16.5 Å³", "elastic_dipole_eV": {"r²SCAN": [10.6, 12.9, -0.2, 0.0, 0.0, 3.8], "HSE06": [10.2, 12.2, -0.6, 0.0, 0.0, 4.2], "PBEsol": [8.2, 10.2, 0.0, 0.0, 0.0, 4.0]}, "relaxation_volume_Å3": {"r²SCAN": 5.1, "HSE06": 4.7, "PBEsol": 4.2}, "relaxation_volume_with_the_Fermi_level_at_the_conduction_band_Å3": {"r²SCAN": 9.7, "HSE06": 9.1, "PBEsol": 8.5}}, "hop": {"largest_moves_between_its_ends": "Zr by (0.0, 0.0, 1.4) Å", "barrier_eV": {"r²SCAN": 0.75, "HSE06": 0.8, "PBEsol": 0.69}, "migration_dipole_eV": {"r²SCAN": [0.2, 2.5, -4.6, 0.0, 0.0, 3.8], "HSE06": [0.1, 2.2, -4.5, 0.0, 0.0, 4.2], "PBEsol": [-0.2, 1.9, -4.7, 0.0, 0.0, 4.0]}, "migration_volume_Å3": {"r²SCAN": -0.3, "HSE06": -0.4, "PBEsol": -0.6}, "slopes_of_the_barrier": {"meV_per_%_of_biaxial_strain": {"(0 0 1)": {"r²SCAN": -46, "HSE06": -41, "PBEsol": -38}}, "meV_per_%_of_strain_under_uniaxial_stress": {"[1 0 0]": {"r²SCAN": 3, "HSE06": 3, "PBEsol": 4}, "[1 1 0]": {"r²SCAN": -69, "HSE06": -71, "PBEsol": -68}, "[0 1 0]": {"r²SCAN": 26, "HSE06": 32, "PBEsol": 32}}}, "classical_rates_with_an_assumed_prefactor_of_1e13_per_s": {"at_400_°C": {"log10_of_hops_per_s": {"r²SCAN": 7.4, "HSE06": 7.0, "PBEsol": 7.9}, "factor_at_1_GPa_of_pressure": {"r²SCAN": 1.0, "HSE06": 1.0, "PBEsol": 1.1}, "range_of_the_methods_in_decades": 0.8}, "at_1000_°C": {"log10_of_hops_per_s": {"r²SCAN": 10.0, "HSE06": 9.9, "PBEsol": 10.3}, "factor_at_1_GPa_of_pressure": {"r²SCAN": 1.0, "HSE06": 1.0, "PBEsol": 1.0}, "range_of_the_methods_in_decades": 0.4}}}, "agreement_of_the_methods": "Each of the defect's volumes and slopes has 3 methods. Of the 8 that aren't close to zero, they agree on every sign, and their range is a median 15% of the largest size.", "series_in_r²SCAN": {"hydrostatic_pressure": {"volume_change_%": [-1.5, 0.0, 1.5], "pressure_GPa": [3.93, 0.0, -3.69], "lowest_form": {"mean_distance_from_Zr_to_its_6_nearest_N_Å": [2.428, 2.437, 2.446]}, "saddle": {"mean_distance_from_Zr_to_its_3_nearest_N_Å": [2.367, 2.374, 2.382]}, "barrier_eV": [0.743, 0.751, 0.758]}, "biaxial_strain_on_(0 0 1)": {"strain_%": [-2.0, -1.0, 0.0, 1.0, 2.0], "stress_GPa": [-12.22, -6.0, 0.0, 5.76, 11.26], "volume_change_per_unit_strain": 1.6, "lowest_form": {"mean_distance_from_Zr_to_its_6_nearest_N_Å": [2.403, 2.42, 2.437, 2.453, 2.471]}, "saddle": {"mean_distance_from_Zr_to_its_3_nearest_N_Å": [2.344, 2.359, 2.374, 2.39, 2.406]}, "barrier_eV": [0.838, 0.796, 0.751, 0.705, 0.658]}, "uniaxial_stress_along_[1 0 0]_unless_another_is_named": {"strain_%": [-1.0, 0.0, 1.0], "stress_GPa": [-3.38, 0.0, 3.43], "volume_change_per_unit_strain": 0.46, "lowest_form": {"mean_distance_from_Zr_to_its_6_nearest_N_Å": [2.432, 2.437, 2.442]}, "saddle": {"direction": ["[0 1 0]", null, "[1 1 0]"], "mean_distance_from_Zr_to_its_3_nearest_N_Å": [2.368, 2.374, 2.379]}, "barrier_eV": [0.721, 0.751, 0.681]}}, "run_times": ["r²SCAN relaxation and search for lower states of the perfect supercell, in the DFT code (168 atoms): 95 s on 8 vCPUs (AMD EPYC).", "r²SCAN relaxation and search for lower states, in the DFT code (169 atoms): 222 s on 8 vCPUs (AMD EPYC).", "r²SCAN relaxations and searches for lower states under strain of the perfect supercell, in the DFT code, 5 runs (168 atoms): 158 to 314 s each on 8 vCPUs (AMD EPYC).", "r²SCAN relaxations and searches for lower states under strain, in the DFT code (169 atoms): 1,606 s on 8 vCPUs (AMD EPYC).", "r²SCAN saddle search and search for lower states, in the DFT code (169 atoms): 1,803 s on 8 vCPUs (AMD EPYC).", "r²SCAN saddle searches and searches for lower states under strain, in the DFT code (169 atoms): 1,214 s on 8 vCPUs (AMD EPYC).", "HSE06 relaxation and search for lower states of the perfect supercell, in the DFT code (168 atoms): 25 s on one H200.", "HSE06 relaxation and search for lower states, in the DFT code (169 atoms): 35 s on one H200.", "HSE06 saddle search and search for lower states, in the DFT code (169 atoms): 29 s on one H200.", "PBEsol relaxation and search for lower states of the perfect supercell, in the DFT code (168 atoms): 61 s on 8 vCPUs (AMD EPYC).", "PBEsol relaxation and search for lower states, in the DFT code (169 atoms): 112 s on 8 vCPUs (AMD EPYC).", "PBEsol saddle search and search for lower states, in the DFT code (169 atoms): 126 s on 8 vCPUs (AMD EPYC)."]}